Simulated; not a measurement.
{"formula": "Ba3Mg2Au4In2", "space_group": "P-3m1", "property": "plasma frequency and Fermi velocity", "method": {"name": "r²SCAN", "program": "The DFT code and BoltzTraP2 26.3.1", "known_error": "In our tests on 28 metals, its plasma frequencies missed the measured ones by 13% in the median and were mostly too high, most of all in the magnets Fe and FeSn, at 1.7 and 2.6 times the measured."}, "notes": ["BoltzTraP2 interpolated the bands from 558 irreducible k-points. The sums over the Fermi surface are at 300 K, without spin–orbit coupling. The plasma frequency is Drude's, unscreened. All electrons are taken to have one mean free path λ, which isn't calculated. Correlations that make electrons heavier are left out."], "values": {"plasma_frequency_eV": 3.55, "rms_fermi_velocity_1e5_m_per_s": 4.87, "resistivity_times_mean_free_path_1e-16_ohm_m2": 21.7, "lowest_plasma_frequency_eV": 2.83, "highest_plasma_frequency_eV": 3.86, "resistivity_times_mean_free_path_along_best_axis_1e-16_ohm_m2": 19.3, "resistivity_times_mean_free_path_along_worst_axis_1e-16_ohm_m2": 29.1}, "structure": {"cell": {"a": 4.786, "c": 16.701}, "sites": [["Ba", "1a", 0, 0, 0], ["Ba", "2c", 0, 0, 0.2815], ["Mg", "2d", "1/3", "2/3", 0.4427], ["Au", "2d", "1/3", "2/3", 0.1399], ["Au", "2d", "1/3", "2/3", 0.602], ["In", "2d", "1/3", "2/3", 0.8581]], "relaxed_in": "r²SCAN", "starting_structure": "a calculated one from the Alexandria database"}, "ground_state": {"method": "r²SCAN", "program": "dft", "energy_above_hull_meV_per_atom": 103, "magnetic_order": "none"}, "notes_on_the_results": {"notes": ["The plasma frequency is 3.86 eV in the ab plane and 2.83 along c, with a root mean square of 3.55. On their own k-mesh, these sums have 0.61 states per eV and atom at the Fermi level.", "The resistivity times λ is 19.3 × 10⁻¹⁶ Ω m² in the ab plane and 29.1 along c, with a harmonic mean of 21.7."]}, "run_times": {"this_property": ["r²SCAN single point with band energies, 7 runs (11 atoms, 192 k-points): from 10 s (bands at 36 k-points) to 28 s (bands at 320 k-points) on 16 vCPUs (AMD EPYC), summing to 2.3 min.", "BoltzTraP2, band interpolation and Boltzmann transport, 4 runs (11 atoms, 8 bands): from 6 s (36 irreducible k-points) to 7 s (558 irreducible k-points) on 4 vCPUs (AMD EPYC), summing to 26 s.", "Together these used 39 vCPU-minutes."]}}